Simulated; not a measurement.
{"step": "CHCCC* → CHC* + C2*", "face": "Al₃Ta(110)", "about": "Part of a network of reactions for the thermal atomic layer deposition of Al3Ta on itself. The slab was cut from the crystal at rev-vdW-DF2's lattice (a = 3.846, c = 8.550 Å), and is 8.1 Å thick, with its lowest 57% of atoms held and Al outermost. In rev-vdW-DF2 it had the lowest surface energy of 23 endings of 9 low-index faces that aren't polar, each in its smallest cell, at chemical potentials midway between those of the film's equilibria with its two neighbouring solids. In rev-vdW-DF2's tests of this slab with Cl, CO and an adatom, a finer k-mesh than the energies' moved an energy of adsorption by up to 0.01 eV (0.7%), a wider cell (where the site was the same) by 0.01 eV (0.6%), and more held layers by 0.04 eV (2.3%), where the percentages are of those energies' mean size.", "method": "Plane-wave PAW DFT in our DFT code. rev-vdW-DF2 made the structures and vibrations, from starts that learned potentials proposed, and r²SCAN+rVV10, optB88-vdW and RPBE are single points on those structures. optB88-vdW is close kin to rev-vdW-DF2, so their agreement shows little, and RPBE has no dispersion, so it binds large fragments too weakly. A star marks what is adsorbed. Each fragment is alone in its cell on a clean face, where a film that grows is crowded and rough. Energies are electronic, with no zero-point energy unless they say so. The slab is Al66Ta18, with its lowest 48 atoms held, in a cell of 1.40 nm² by 25 Å, with a dipole correction. Its k-mesh is 2×2 shifted for structures and 3×3 for energies, which are extrapolated from a Gaussian smearing of 0.2 eV. Each energy had a search for lower electronic states. rev-vdW-DF2's also tested for a magnet, and the other methods have spin only where it found one. Wavenumbers are with the slab held still, so by the reduced mass the stretch of a bond to one of its atoms is too low, by up to about half where that atom is much the lighter. Reactants and products are each at their lowest found, and apart, from runs that aren't among those timed here. Atoms count as bonded within 1.22 times the sum of their covalent radii plus 0.1 Å, and hollows of different stacking aren't told apart.", "search": "The learned potential PET-MAD began 18 scans and 40 guesses with the bonds half made, and refined the lowest, which it also tried at 24 other places. Another learned potential climbed from 32 copies of the lowest tops. DFT tried 2 of the lowest paths, and a lower one may exist. Moves between sites and conformers are taken to be faster than the step. One calculator jumped between all these structures, which is the likely cause of any warning on its trajectory's energy.", "known_errors": ["Against 15 barriers of small molecules on Ru, Rh, Ir and NiAl, derived from measurements (three are those of functionals that match molecular beams, one of them RPBE), the mean absolute error was 0.41 eV (46% of the mean size) in rev-vdW-DF2, 0.50 (55%) in r²SCAN+rVV10, 0.35 (39%) in optB88-vdW and 0.16 (18%) in RPBE. On average rev-vdW-DF2 put the 7 from the gas 0.56 eV (77%) too low, the 5 splittings on the surface 0.29 eV (31%) too low and the 3 recombinations 0.28 eV (22%) too high. In rev-vdW-DF2, 29 differences between them of over 0.2 eV (0.87 on average) were 58% off, and 86% had the right sign. So rev-vdW-DF2 missed our pass mark (0.2 eV and 25%, with differences under 50% off and 85% right in sign). RPBE met it. Trends between faces are barely tested. No measured case had a halogen, a precursor or a large ligand, or was on Mo or a silicide.", "A random 162 steps were searched again on PET-MAD alone, about three times as hard and from another seed. In rev-vdW-DF2 its top was over 0.1 eV lower (about 14% of a typical barrier) in 24, and that much higher in 11. Only 10 of the lower ones were converged saddles that lead to the products, and those were at most 0.5 eV lower.", "As a test of the program alone, VASP made r²SCAN+rVV10 single points on the same structures for 1099 steps of smaller fragments without spin. Its barriers differed from our DFT code's by a mean 0.004 eV (0.6% of their mean size), and by at most 0.03."], "outcome": "The top is a saddle that was converged on DFT's forces, with a negative curvature along its mode. DFT relaxations from its two sides gave the structures before and after it. Those could stop at 0.05 eV/Å, so either may be a shelf and no true minimum.", "top_above_the_reactants_eV": {"rev-vdW-DF2": 1.63, "r²SCAN+rVV10": 1.77, "optB88-vdW": 1.7, "RPBE": 1.86, "range": "0.23 eV, 13% of their mean size (0.14 eV without RPBE)"}, "reaction_energy_eV": {"rev-vdW-DF2": 0.51, "r²SCAN+rVV10": 0.61, "optB88-vdW": 0.55, "RPBE": 0.46, "range": "0.15 eV, 28% of their mean size (0.10 eV without RPBE)", "signs": "agree"}, "rates": {"about": "By transition-state theory, at kT/h over the highest in free energy of the top and the two sides, with no tunnelling, diffusion or count of equivalent paths. Where two fragments meet, a constant is per site, and is to be multiplied by both coverages. The adsorbate's atoms vibrate harmonically on a rigid slab, with imaginary modes and those under 50 cm⁻¹ raised to that, which understates the entropy of what is loosely bound.", "°C": [200, 300, 400], "forward": {"rev-vdW-DF2_zero_point_change_to_the_top_eV": -0.08, "rev-vdW-DF2_prefactor_over_the_top_at_300_°C_per_s": "6.5e+12", "log10_rate_constant_per_s": {"rev-vdW-DF2": [-3.7, -0.7, 1.3], "r²SCAN+rVV10": [-5.2, -2.0, 0.2], "optB88-vdW": [-4.4, -1.4, 0.8], "RPBE": [-6.1, -2.8, -0.4], "range": [2.4, 2.1, 1.7], "range_without_RPBE": [1.5, 1.3, 1.1]}}, "backward": {"rev-vdW-DF2_zero_point_change_to_the_top_eV": 0.0, "rev-vdW-DF2_prefactor_over_the_top_at_300_°C_per_s": "5.3e+12", "log10_rate_constant_per_s": {"rev-vdW-DF2": [0.8, 2.9, 4.4], "r²SCAN+rVV10": [0.3, 2.5, 4.0], "optB88-vdW": [0.5, 2.6, 4.1], "RPBE": [-2.2, 0.5, 2.3], "range": [3.0, 2.4, 2.1], "range_without_RPBE": [0.5, 0.4, 0.4]}}}, "in_rev-vdW-DF2": {"apart": {"CHCCC*": "C to 2 Al and 1 Ta (×2); C to 1 Ta; C to 2 Al", "CHC*": "C to 2 Al and 1 Ta; C to 2 Al", "C2*": "C to 2 Al and 1 Ta (×2)"}, "along_the_path": {"before": {"eV_against_the_top_on_the_structures_mesh": -1.01, "parting_C2–C3_Å": 1.48, "bonded": "C to 3 Al and 1 Ta (×2); C to 3 Al; C to 2 Al and 1 Ta"}, "top": {"eV_against_the_top_on_the_structures_mesh": 0.0, "parting_C2–C3_Å": 2.22, "bonded": "C to 3 Al and 1 Ta (×2); C to 3 Al; C to 2 Al and 1 Ta"}, "after": {"eV_against_the_top_on_the_structures_mesh": -0.51, "parting_C2–C3_Å": 3.54, "bonded": "C to 3 Al and 1 Ta; C to 3 Al; C to 2 Al and 1 Ta (×2)"}}, "at_the_top": {"bonds_to_the_slab_Å": {"C1–Al(s)": [2.07, 2.13, 2.46], "C1–Ta(s)": [2.1], "C2–Al(s)": [2.04, 2.12, 2.27], "C3–Al(s)": [2.0, 2.34, 2.52], "C3–Ta(s)": [2.17], "C4–Al(s)": [2.04, 2.12], "C4–Ta(s)": [2.37]}, "own_bonds_Å": {"C1–C2": 1.33, "C3–C4": 1.46, "C4–H5": 1.1}, "bader_charge_e": "not given, as its basins were doubtful", "work_function_eV": {"clean": 4.01, "with_it": 4.05}, "d_band_centre_of_the_bonded_atoms_when_clean_eV": 0.47, "largest_move_of_a_slab_atom_Å": 0.5, "wavenumbers_cm-1": "257i 224 339 379 383 393 444 469 484 551 770 1007 1045 1437 2910", "structure_Å": "C1 0.00 0.00 0.24; C2 -1.02 -0.61 0.84; C3 -2.96 0.43 0.52; C4 -3.87 -0.66 0.86; H5 -4.49 -0.48 1.76; Ta(s) 1.45 0.28 -1.25; Al(s) -1.42 0.22 -1.24; Al(s) 0.14 2.44 0.02; Al(s) 0.30 -2.11 0.12; Al(s) -2.41 -2.03 0.42; Ta(s) -4.11 0.25 -1.31; Al(s) -2.73 2.39 0.25; Al(s) -5.35 -1.85 -0.07"}}, "run_times": ["a search for a fragment's poses with the learned potential PET-MAD (89 atoms): 638 s on 16 vCPUs (Intel Xeon).", "a search for a step's saddles with the learned potential PET-MAD (89 atoms): 1,226 s on 16 vCPUs (AMD EPYC).", "rev-vdW-DF2 search for a saddle and its ends in our DFT code, with the learned potential PET-MAD choosing the steps (89 atoms): 1,802 s on 16 vCPUs (AMD EPYC).", "rev-vdW-DF2 relaxation of a slab in our DFT code (84 atoms): 35 s on 16 vCPUs (AMD EPYC).", "rev-vdW-DF2 single point on a slab in our DFT code, with a search for lower electronic states, 3 runs (84 to 89 atoms): 18 to 480 s each on 16 vCPUs (AMD EPYC, Intel Xeon).", "r²SCAN+rVV10 single point on a slab in our DFT code, with a search for lower electronic states, 2 runs (84 to 89 atoms): 126 to 446 s each on 16 vCPUs (AMD EPYC, Intel Xeon).", "optB88-vdW single point on a slab in our DFT code, with a search for lower electronic states, 2 runs (84 to 89 atoms): 29 to 173 s each on 16 vCPUs (AMD EPYC, Intel Xeon).", "RPBE single point on a slab in our DFT code, with a search for lower electronic states, 2 runs (84 to 89 atoms): 28 to 41 s each on 16 vCPUs (AMD EPYC).", "searches for saddles and their ends with a learned potential, and not DFT (89 atoms): 13 s on one shared H100.", "rev-vdW-DF2 force constants of an adsorbate by finite differences in our DFT code (89 atoms): 640 s on 16 vCPUs (AMD EPYC)."]}